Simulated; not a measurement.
{"formula": "CuV2S4", "space_group": "Fd-3m", "property": "surface energy and work function", "of": {"face": "(3 1 1)", "terminations": ["V, with 3 S at 0.70 Å beneath it as cut", "3 S, with S at 0.12 Å beneath it as cut"]}, "method": {"name": "r²SCAN on a slab", "program": "dft", "known_error": "In our r²SCAN tests on four faces of Fe and Ni, work functions were 0.25 to 1.0 eV too low, and Fe's mean surface energy matched measurement; other magnets' are untested."}, "notes": ["The slab was started in the crystal's magnetic order, and no other was tried at the face.", "The surface stress is rough: in our test on one face of a metal, it went from 0.8 to 1.9 N/m with the mesh and the thickness.", "The moments are sizes, for each element's outermost atoms, however deep those lie. Each is within a sphere whose radius is about 0.4 of its atom's shortest bond, so a change in that bond at the face changes the value by that alone.", "The cut breaks 11.2 V–S (2.41 Å) and 2.5 Cu–S (2.23 Å) bonds per nm², for the two new faces together.", "The slab's two sides differ, so its energy and stress are their means, and any pair of numbers is in the order of the terminations.", "The slab is bare and stoichiometric. A learned potential (PET-OMat) chose its cut and starting positions, from which r²SCAN relaxed it, with its middle held. A reconstruction may have been missed, and no other thickness was tried.", "The remaining notes are on the crystal's structure and ground state.", "A real form can lie above another if it is made at high pressure or temperature. DFT can also misrank two forms, as r²SCAN puts rutile above anatase, and hcp Co above bcc.", "Without a U, r²SCAN can turn an insulating sulfide or selenide with moments into a metal, as r²SCAN did GaV₄S₈ in our tests, though most such metals had no gap in HSE06 either.", "r²SCAN can give a metal moments that are too large, or that the real one lacks, and can choose the wrong order."], "caution": "Some of these results are doubtful; see the notes after them.", "values": {"mean_surface_energy_J_per_m2": 0.7, "work_function_eV": [5.21, 5.73], "mean_tensile_surface_stress_averaged_over_directions_N_per_m": 0.0, "outer_atoms_move_out_from_slab_middle_A": [{"V": -1.6}, {"S": {"least": -0.04, "greatest": 0.11}}], "moment_within_spheres_of_topmost_atoms_μB": [{"V": 0.02}, {"V": {"least": 0.59, "greatest": 1.31}}], "their_moment_within_spheres_in_the_crystal_μB": [{"V": 1.47}, {"V": 1.47}]}, "structure": {"origin_choice": 2, "cell": {"a": 9.857}, "sites": [["Cu", "8a", 0.125, 0.125, 0.125], ["V", "16d", 0.5, 0.5, 0.5], ["S", "32e", 0.2557, 0.2557, 0.2557]], "relaxed_in": "r²SCAN", "starting_structure": "a calculated one from the Materials Project", "slab": {"atoms": 56, "thickness_A": 11.9, "surface_cell": {"a": 6.97, "b": 12.07, "gamma": 106.8}}}, "ground_state": {"method": "r²SCAN", "program": "dft", "energy_above_hull_meV_per_atom": 20, "magnetic_order": "ferromagnetic"}, "notes_on_the_results": {"notes": ["Relaxing forms new V–S bonds of 2.39 Å in place of severed ones.", "It moves V atoms by up to 1.9 Å, so the values are of a face that has rearranged, and may no longer end as it was cut.", "Relaxed in a learned potential, the crystal itself gains a little by distorting, which may have lowered this surface energy by up to 0.03 J/m².", "Another cut of this face gives 0.58 J/m², as the mean of its two sides.", "The remaining notes are on the crystal's structure and ground state.", "Another structure of this formula, one from the Materials Project in space group F-43m, lies 7 meV per atom below the crystal.", "The V ions lie on a symmetry axis and, by a rough count from the net moment, may have their d level partly filled, and no run started from a Jahn–Teller distortion that alternates from ion to ion. So r²SCAN could have missed a gap that needs such a distortion, or an order of the orbitals or charges."]}, "run_times": {"this_property": ["The learned potential PET-OMat, first guess at the structure, which DFT may not use (14 atoms): 10 s on 4 vCPUs (AMD EPYC).", "The learned potential PET-OMat, screening and relaxations of candidate slabs, 5 runs: from 85 s (at most 96 atoms, 1 face) to 4.8 min (at most 96 atoms, 7 faces) on 16 vCPUs (AMD EPYC), summing to 15 min.", "r²SCAN relaxation in a fixed cell, 5 runs (spin-polarised, cell with vacuum): from 72 s (28 atoms, 36 k-points, 6 steps) to 7.0 min (56 atoms, 18 k-points, 6 steps) on 16 vCPUs (AMD EPYC), summing to 22 min.", "r²SCAN single point, 10 runs (spin-polarised): from 52 s (28 atoms, 64 k-points, cell with vacuum) to 7.8 min (56 atoms, 40 k-points, cell with vacuum) on 16 vCPUs (AMD EPYC), summing to 31 min.", "Together these used 18 vCPU-hours.", "These runs were for 5 cuts of its faces together."]}}